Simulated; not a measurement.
{"formula": "Rb2Y2USe6", "space_group": "C2/m", "property": "orbital make-up of the electronic states", "method": {"name": "r²SCAN+rVV10, with Löwdin's projections of the states", "program": "our DFT code", "known_error": "In our tests on 61 crystals, our DFT code and VASP agreed within 0.05 eV on a centre and 1 point on a share nine times in ten, but another choice of orbitals often changes a share by 10 to 60% of itself, and typically moves a centre by 0.1 eV, or by 0.3 for an early metal's d and 0.7 for a metal's p."}, "notes": ["Our DFT code projects the states on free atoms' orbitals, made orthogonal by Löwdin's method, and our own script averages over energy, so counts and shares are approximate.", "A shell's centre is the mean energy of the middle 80% of its filled states, over all its element's atoms, and its marks are the means around their 10% and 90% points. Its count includes its share of the bonds, so a formally empty shell has one too.", "Energies are from the valence-band top, and states are counted down to −12 eV, or −17 for Rb 4p, Y 4d, U 6d and Se 4p. A shell may have gaps between its marks, so its centre is a mean and needn't be a level. Weight in a distant band can pull a mark far out, and the centre too.", "In reality the 5f states of U are much changed by spin–orbit coupling and by correlation, which are left out, so their figures are only a rough guide.", "The shares of the highest filled and the lowest empty state are means over any states that are degenerate with them. Those within 0.3 eV can differ, since a flatter band nearby can outweigh that state.", "The rest of the states lies in shells that aren't named, such as most elements' outer s, or in no orbital, as between the atoms. Most metals' empty p shells aren't projected on, so their neighbours' counts and shares take in part of that weight.", "The d shells of Y and U are wide enough to take in part of the neighbours' states, so their weight in the filled states can be too high.", "These states are calculated without spin–orbit coupling, which would split Rb 4p and Se 4p.", "The remaining notes are on the crystal's structure and ground state.", "A partly filled 5f shell has several states in r²SCAN, and a calculation can end in one that is up to 0.1 eV per atom above the lowest, with another gap and another ranking of the magnetic orders.", "The ground state's moments on uranium are the spins alone, without the orbital moments that spin–orbit coupling brings. The real moments on uranium, and their order, may be quite different, or they may vanish.", "r²SCAN puts the filled 5f levels of uranium too high and the empty ones too low, so the real gap may be much wider than r²SCAN's.", "r²SCAN+rVV10 can choose the wrong magnetic order, or give one to a crystal that really has none."], "caution": "The crystal's structure or ground state is in some doubt; see the notes after the results.", "structure": {"cell": {"a": 7.194, "b": 12.496, "c": 8.396, "beta": 106.87}, "sites": [["Rb", "4g", 0, 0.1678, 0], ["Y", "4h", 0, 0.3331, 0.5], ["U", "2c", 0, 0, 0.5], ["Se", "4i", 0.2653, 0, 0.306], ["Se", "8j", 0.2309, 0.1656, 0.6945]], "relaxed_in": "r²SCAN+rVV10", "starting_structure": "a calculated one from the Alexandria database"}, "values": {"filled_shells": {"Rb 4p": {"electrons_per_atom": 6.0, "centre_eV": -11.2, "lower_mark_eV": -11.6, "upper_mark_eV": -11.0}, "Y 4d": {"electrons_per_atom": 1.7, "centre_eV": null, "lower_mark_eV": null, "upper_mark_eV": -1.8}, "U 6d": {"electrons_per_atom": 2.3, "centre_eV": null, "lower_mark_eV": null, "upper_mark_eV": -2.2}, "U 5f": {"electrons_per_atom": 2.9, "centre_eV": -0.66, "lower_mark_eV": -2.0, "upper_mark_eV": -0.1}, "Se 4p": {"electrons_per_atom": 4.7, "centre_eV": -2.33, "lower_mark_eV": -3.4, "upper_mark_eV": -1.4}}, "shares_within_0.3_eV_of_the_valence_band_top_percent": {"U 5f": 86, "Se 4p": 11, "Y 4d": 2, "the rest": 1}, "shares_within_0.3_eV_of_the_conduction_band_bottom_percent": {"U 5f": 78, "Se 4p": 13, "Y 4d": 6, "the rest": 3}, "shares_of_the_highest_filled_state_percent": {"U 5f": 73, "Se 4p": 26, "the rest": 1}, "shares_of_the_lowest_empty_state_percent": {"U 5f": 77, "Y 4d": 12, "Se 4p": 7, "the rest": 3}, "other_spins_edge_below_the_valence_band_top_eV": 0.99, "other_spins_edge_above_the_conduction_band_bottom_eV": 0.86, "top_and_bottom_have_opposite_spins": false}, "ground_state": {"method": "r²SCAN+rVV10", "program": "our DFT code", "energy_above_hull_meV_per_atom": null, "magnetic_order": "ferromagnetic", "kind_of_order_is_decided_in_this_method": false}, "notes_on_the_results": {"notes": ["Part of Y 4d lies far down, among the s bands, which pull its lower mark down to −11.1 eV, and can pull its centre too, which comes out at −3.30 eV, so neither is given as a value.", "Part of U 6d lies far down, among the s bands, which pull its lower mark down to −12.5 eV, and can pull its centre too, which comes out at −4.12 eV, so neither is given as a value.", "The highest energy at which Rb 4p holds most of the states is −10.92 eV, and the next band begins 6.85 eV above that.", "The remaining notes are on the crystal's structure and ground state.", "The magnetic order is undecided, since the lowest states are too close to rank with confidence. The spins lie 7.2 Å or more apart and hardly couple, so they would be paramagnetic at all but the lowest temperatures.", "The gap depends on the order: in r²SCAN+rVV10 and on the same k-points, another state, with opposed spins and no net moment, has a gap that is 0.14 eV wider.", "An order of the f orbitals strains the crystal by up to 0.3%, which is averaged out in the structure that is given.", "The f electrons can settle in several states here, and a plain start needn't reach the lowest. So after a first relaxation and search of the magnetic orders, our DFT code searched for it, on coarse settings and with no symmetry imposed. The r²SCAN+rVV10 structure and order were then found again, starting from that search's orbitals, which have less symmetry than the structure that is given, as the final ones may. A lower state may still exist, as in a larger cell. The crystal isn't compared with competing phases, since their orbitals weren't searched in that way. The ground state wasn't run with spin–orbit coupling."]}, "run_times": {"this_property": ["Our DFT code, r²SCAN+rVV10 single point with density of states (11 atoms, 100 k-points, 567-point k-mesh for the density of states, spin-polarised): 2.2 min on 16 vCPUs (Intel Xeon)."]}}